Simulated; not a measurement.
{"formula": "LaNi2Cu", "space_group": "R3m", "property": "Bader charges", "method": {"name": "r²SCAN, with Bader's analysis of the density", "program": "our DFT code", "known_error": "In our tests on over 100 crystals, our DFT code's and VASP's mean charges of an element differed by 0.01 e in the median, and by about 0.3 e at most, in perchlorates, where our DFT code's match a calculation with all the electrons."}, "notes": ["Sites are numbered by element in the order of the structure's list, and are given only where an element's atoms differ by 0.05 e or more.", "A Bader charge is not an oxidation state: in a salt it's usually smaller, and in an alloy it also counts how the atoms share the space.", "Our own script averages the atoms' charges, and gives any maximum of the density on a bond between two like atoms of a non-metal or metalloid to those atoms.", "Electrons between the atoms, as in an electride, count as an atom's unless the density has a maximum there."], "caution": "The crystal's structure or ground state is in some doubt; see the notes after the results.", "structure": {"cell": {"a": 4.11, "c": 14.366}, "sites": [["La", "3a", 0, 0, 0], ["Ni", "3a", 0, 0, 0.1926], ["Ni", "3a", 0, 0, 0.5064], ["Cu", "3a", 0, 0, 0.8054]], "relaxed_in": "r²SCAN", "starting_structure": "a calculated one from the Alexandria database"}, "values": {"mean_charges_e": {"La": 1.43, "Ni": -0.49, "Cu": -0.45}, "charges_of_unlike_sites_e": {"Ni1": -0.54, "Ni2": -0.44}, "mean_basin_volumes_Å3": {"La": 22.7, "Ni": 15.9, "Cu": 15.5}}, "ground_state": {"method": "r²SCAN", "program": "our DFT code", "energy_above_hull_meV_per_atom": 55, "magnetic_order": "none"}, "notes_on_the_results": {"notes": ["The remaining notes are on the crystal's structure and ground state.", "Another structure of this formula, one from Alexandria in space group R-3m, lies 41 meV per atom below the crystal."]}, "run_times": {"this_property": ["Our DFT code, r²SCAN single point with Bader charges (4 atoms, 3,584 k-points): 77 s on 4 vCPUs (Intel Xeon)."]}}